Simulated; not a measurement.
{"material": "amorphous SiO₂/largely crystalline HfO₂ with an oxide layer of 75% Tc and 25% Nb", "family": "dipole layers between amorphous silica and largely crystalline hafnia", "design": {"dopant": "Nb", "codopant": "Tc", "share": 75}, "added_cations_1e14_per_cm2": {"Nb": 1.81, "Tc": 5.44}, "method": "Learned potentials made this structure. NEP89 quenched the two films, and PET-MAD relaxed them, and then, with every mass set to 25 u, melted the middle of the stack at 5000 K, held it at 3200 K for 4.5 ps, cooled it to 1400 K in 9 ps and then to 100 K, and relaxed it. r²SCAN at 500 eV (PAW, Γ point, dipole correction) then relaxed it for up to 12 steps, towards 0.12 eV/Å. Atoms tagged 0 stayed where the potentials put them, and those tagged 2 moved as one body. The undoped stacks' and crystalline oxides' values were calculated beforehand in the DFT code, with the same PAW files. A threshold shift is the vacuum step of a blank, which is the same stack with a layer of HfO₂, less this stack's. In trials with Tc alone, no chain of bonds joined the silica to the hafnia in 8 of 11 cells. The shift of such a cell is that of two separate faces with the oxide between them, and not of a bonded gate stack.", "check_against_measurements": "This method missed its check: for six elements, differences between mean shifts were 0.32 V off, where 0.25 was allowed and predicting no change gives 0.44. That supports a large change's direction, and not its size. The other quantities are unchecked. No measured shift was compared for Nb. No measured shift was compared for Tc.", "limits": "There is no silicon channel, gate metal or fixed charge, and the layer was put at the interface by hand. The potentials have no explicit long-range electrostatics. PET-MAD's energies favour large dipoles more than r²SCAN's do, so it probably exaggerates differences between layers. The slab's free faces can set its gap. The melt's height is fixed by an assumed volume for each oxide, which the added thickness mostly repeats.", "note": "This is one small glass. Its step scatters from glass to glass by 0.6 to 1.2 V, depending on the layer, so only the mean of many is a prediction. A state's shares are as the DFT code divides it among the atoms, and another division would give other shares.", "zero_of_the_shifts": "The blank only adds HfO₂ to HfO₂, which should shift nothing, yet its vacuum step lies 0.26 ± 0.05 V from that of the stack with no layer, for an unknown cause. So the zero of these shifts is unsure by about that much, and those from the blank were mostly more negative than the measured ones.", "r2SCAN": {"vacuum_step_hafnia_less_silica_eV": -1.708, "slab_gap_eV": 2.207, "highest_filled_state_shares": {"O": 0.98, "Si": 0.0, "Hf": 0.0, "Nb": 0.0, "Tc": 0.02}, "lowest_empty_state_shares": {"O": 0.47, "Si": 0.0, "Hf": 0.03, "Nb": 0.0, "Tc": 0.5}, "threshold_shift_V": 0.312, "largest_force_left_eV_per_angstrom": 1.065, "dopants": {"Nb": {"effective_coordination_number": 3.69, "oxygen_bond_angstrom": 1.86, "share_of_its_oxygens_on_Si": 0.33, "share_of_its_oxygens_on_Hf": 0.22}, "Tc": {"effective_coordination_number": 3.86, "oxygen_bond_angstrom": 1.71, "share_of_its_oxygens_on_Si": 0.04, "share_of_its_oxygens_on_Hf": 0.25}}, "Si_O_Si_bridges": 46, "oxygens_on_one_Si": 4, "O_O_bonds": 0}, "structure_from_the_learned_potentials": {"cell_angstrom": [10.5, 10.5, 32.0], "elements": "O O Si O Si O O O O O Si Si O O O O O O O Si O O Si O O O O O Si O O O O Si O Si O Si O O Si O O O Si O O O Si O Si Si Si Si Si O O O O O O O O O Si Si Si Si O Si O Si O O O Hf O O O O O O O Hf Hf O O O O O Hf Hf O O O O O O Hf Hf O O Hf O Hf O O Hf Hf O Hf Hf O O Hf O Hf O O Hf O O O O O O Hf O Hf O O Hf O O O Hf O Hf Hf O O Hf Hf O O O O O O O O O O O O O Nb O O O O O Tc Tc O Tc O O O O O Tc Tc Tc Nb O O O", "tags": "1110110010000111110001001100101010111010100110110100000000110000011111112122121211122221112122111121111112211221122212222121222211221112112221121111111111111111111111111111111111", "positions_angstrom": [[1.98, 3.555, 11.585], [0.038, 3.929, 9.782], [2.06, 0.58, 9.609], [2.556, 7.418, 8.812], [0.619, 2.906, 10.982], [9.838, 7.978, 12.475], [2.048, 0.667, 7.985], [3.734, 3.728, 6.052], [1.666, 9.548, 9.949], [0.396, 8.59, 7.768], [4.088, 7.032, 8.462], [5.14, 9.681, 6.933], [4.251, 5.845, 7.375], [4.911, 2.51, 12.271], [5.249, 0.038, 12.052], [7.553, 4.17, 12.694], [0.124, 7.416, 10.0], [1.044, 5.993, 11.923], [7.866, 5.01, 7.663], [4.957, 4.532, 6.736], [5.914, 10.472, 8.135], [8.168, 0.024, 9.455], [1.022, 4.642, 8.626], [4.654, 8.32, 7.672], [6.007, 1.601, 10.086], [6.26, 8.892, 10.206], [7.579, 8.41, 7.964], [7.849, 2.363, 8.402], [9.038, 1.567, 12.498], [9.134, 9.117, 5.891], [5.847, 3.422, 14.993], [1.551, 3.405, 7.714], [7.172, 4.295, 10.036], [1.189, 8.236, 9.116], [7.356, 9.009, 12.496], [10.234, 6.81, 11.443], [4.772, 8.017, 12.092], [7.139, 3.821, 8.482], [3.664, 5.609, 11.822], [9.204, 5.132, 5.52], [2.242, 5.114, 11.261], [6.347, 9.361, 5.858], [3.873, 10.435, 6.26], [2.207, 5.167, 9.618], [5.922, 9.11, 11.77], [7.524, 7.031, 5.777], [6.344, 6.097, 11.769], [0.9, 1.51, 10.229], [2.306, 0.413, 6.402], [3.459, 1.04, 10.324], [7.704, 5.474, 6.114], [7.001, 9.549, 8.958], [0.225, 5.644, 5.908], [2.143, 3.384, 6.172], [7.676, 8.526, 6.338], [5.615, 3.677, 7.953], [6.231, 4.824, 5.708], [2.024, 1.841, 5.668], [4.883, 6.619, 9.767], [8.319, 1.925, 11.097], [0.423, 7.21, 5.451], [0.58, 5.734, 7.501], [1.295, 9.807, 5.736], [1.266, 4.502, 5.343], [0.193, 8.676, 6.176], [4.872, 6.57, 11.375], [7.544, 5.106, 11.379], [7.588, 1.503, 9.755], [8.938, 5.877, 11.245], [8.873, 9.128, 13.028], [7.914, 1.698, 13.673], [4.825, 1.324, 11.152], [9.216, 6.861, 24.822], [2.247, 0.168, 21.035], [7.466, 9.614, 26.596], [5.719, 8.325, 26.216], [3.976, 0.2, 22.973], [2.221, 4.342, 24.633], [2.207, 5.505, 21.106], [3.97, 1.931, 26.655], [4.14, 9.092, 18.218], [3.962, 2.93, 22.821], [7.989, 2.544, 19.493], [9.222, 3.083, 26.221], [0.468, 0.498, 25.122], [5.724, 4.333, 24.636], [0.472, 1.932, 26.649], [0.308, 6.555, 14.852], [0.548, 0.262, 22.976], [7.666, 2.99, 22.375], [9.217, 8.326, 26.215], [9.286, 9.576, 22.499], [3.964, 9.616, 26.59], [7.468, 7.174, 26.643], [5.629, 2.636, 20.973], [7.886, 6.489, 15.798], [2.285, 6.997, 16.871], [7.688, 8.239, 22.422], [7.468, 5.742, 25.116], [7.271, 1.386, 21.109], [7.416, 0.223, 22.942], [2.411, 8.027, 20.744], [5.719, 9.301, 22.506], [0.236, 3.027, 22.315], [2.258, 9.318, 22.514], [3.965, 7.176, 26.642], [3.968, 4.371, 26.588], [2.214, 4.082, 22.506], [0.688, 1.441, 21.127], [0.464, 9.617, 26.587], [3.966, 5.745, 25.116], [7.283, 6.655, 21.207], [7.416, 5.488, 22.988], [7.472, 1.929, 26.657], [3.969, 0.498, 25.128], [0.47, 4.372, 26.584], [3.996, 6.695, 21.307], [5.722, 9.584, 24.638], [2.219, 6.864, 24.818], [5.722, 3.08, 26.223], [2.221, 1.612, 24.834], [1.531, 9.517, 18.326], [5.718, 6.858, 24.826], [0.46, 8.231, 22.555], [2.216, 9.588, 24.632], [9.22, 4.337, 24.633], [2.221, 3.083, 26.218], [5.721, 1.608, 24.841], [3.956, 1.488, 21.292], [9.252, 0.694, 21.218], [9.219, 1.612, 24.837], [7.47, 0.495, 25.129], [0.486, 5.48, 22.992], [9.662, 8.68, 20.471], [3.935, 8.159, 22.79], [2.217, 8.328, 26.212], [5.645, 0.133, 21.018], [5.712, 4.0, 22.512], [0.467, 5.747, 25.111], [7.473, 4.37, 26.591], [9.212, 9.587, 24.636], [9.212, 4.331, 22.578], [0.575, 6.753, 21.126], [0.469, 7.176, 26.638], [0.175, 1.947, 19.153], [9.554, 0.037, 12.633], [3.497, 0.682, 16.419], [0.965, 4.416, 16.432], [3.978, 5.434, 22.968], [9.64, 8.932, 17.673], [2.745, 5.332, 14.573], [5.659, 7.894, 21.016], [9.001, 2.367, 16.855], [3.872, 4.135, 17.561], [7.775, 7.285, 19.246], [5.953, 0.66, 17.544], [2.22, 7.962, 18.597], [9.656, 4.502, 18.458], [9.216, 5.754, 21.091], [0.744, 6.914, 19.139], [2.306, 2.71, 20.986], [5.083, 6.354, 16.492], [4.332, 0.302, 17.823], [4.844, 5.464, 17.902], [5.692, 5.388, 21.064], [9.342, 2.86, 18.419], [3.98, 6.522, 19.142], [6.352, 4.934, 18.444], [3.812, 1.32, 19.152], [10.271, 2.612, 12.352], [5.997, 8.187, 14.752], [1.57, 5.802, 15.68], [7.415, 8.084, 15.626], [8.639, 8.806, 18.999], [6.401, 2.892, 13.475], [8.714, 8.972, 14.661], [7.16, 8.788, 17.167], [7.783, 10.245, 19.349]]}, "structure_after_r2SCAN": {"cell_angstrom": [10.5, 10.5, 32.0], "elements": "O O Si O Si O O O O O Si Si O O O O O O O Si O O Si O O O O O Si O O O O Si O Si O Si O O Si O O O Si O O O Si O Si Si Si Si Si O O O O O O O O O Si Si Si Si O Si O Si O O O Hf O O O O O O O Hf Hf O O O O O Hf Hf O O O O O O Hf Hf O O Hf O Hf O O Hf Hf O Hf Hf O O Hf O Hf O O Hf O O O O O O Hf O Hf O O Hf O O O Hf O Hf Hf O O Hf Hf O O O O O O O O O O O O O Nb O O O O O Tc Tc O Tc O O O O O Tc Tc Tc Nb O O O", "tags": "1110110010000111110001001100101010111010100110110100000000110000011111112122121211122221112122111121111112211221122212222121222211221112112221121111111111111111111111111111111111", "positions_angstrom": [[2.001, 3.567, 11.584], [0.053, 3.924, 9.788], [2.071, 0.574, 9.608], [2.556, 7.418, 8.812], [0.642, 2.905, 10.988], [9.809, 7.929, 12.47], [2.048, 0.667, 7.985], [3.734, 3.728, 6.052], [1.668, 9.546, 9.947], [0.396, 8.59, 7.768], [4.088, 7.032, 8.462], [5.14, 9.681, 6.933], [4.251, 5.845, 7.375], [4.924, 2.51, 12.243], [5.252, 0.034, 12.048], [7.539, 4.15, 12.694], [0.132, 7.403, 9.996], [1.084, 6.006, 11.927], [7.866, 5.01, 7.663], [4.957, 4.532, 6.736], [5.914, 10.472, 8.135], [8.185, 0.022, 9.417], [1.022, 4.642, 8.626], [4.654, 8.32, 7.672], [6.032, 1.574, 10.086], [6.329, 8.901, 10.25], [7.579, 8.41, 7.964], [7.849, 2.363, 8.402], [9.078, 1.542, 12.493], [9.134, 9.117, 5.891], [5.816, 3.326, 14.96], [1.551, 3.405, 7.714], [7.175, 4.282, 10.036], [1.189, 8.236, 9.116], [7.361, 9.047, 12.608], [10.25, 6.783, 11.436], [4.825, 8.004, 12.127], [7.139, 3.821, 8.482], [3.706, 5.598, 11.792], [9.204, 5.132, 5.52], [2.272, 5.121, 11.249], [6.347, 9.361, 5.858], [3.873, 10.435, 6.26], [2.214, 5.166, 9.608], [5.961, 9.113, 11.811], [7.524, 7.031, 5.777], [6.403, 6.121, 11.735], [0.928, 1.513, 10.238], [2.306, 0.413, 6.402], [3.484, 1.018, 10.298], [7.704, 5.474, 6.114], [7.001, 9.549, 8.958], [0.225, 5.644, 5.908], [2.143, 3.384, 6.172], [7.676, 8.526, 6.338], [5.615, 3.677, 7.953], [6.231, 4.824, 5.708], [2.024, 1.841, 5.668], [4.9, 6.658, 9.767], [8.345, 1.9, 11.098], [0.423, 7.21, 5.451], [0.58, 5.734, 7.501], [1.295, 9.807, 5.736], [1.266, 4.502, 5.343], [0.193, 8.676, 6.176], [4.914, 6.572, 11.376], [7.57, 5.079, 11.381], [7.611, 1.495, 9.752], [8.989, 5.804, 11.236], [8.915, 9.123, 13.052], [7.98, 1.673, 13.683], [4.838, 1.32, 11.141], [10.217, 6.414, 25.318], [3.276, -0.247, 21.555], [8.467, 9.166, 27.092], [6.72, 7.877, 26.712], [4.983, -0.233, 23.48], [3.221, 3.894, 25.128], [3.209, 5.054, 21.604], [4.971, 1.484, 27.151], [4.807, 8.832, 18.791], [4.958, 2.513, 23.326], [8.839, 1.816, 19.811], [10.223, 2.635, 26.716], [1.469, 0.05, 25.618], [6.725, 3.885, 25.132], [1.473, 1.484, 27.145], [1.017, 7.386, 15.166], [1.508, -0.177, 23.451], [8.702, 2.563, 22.85], [10.218, 7.878, 26.711], [10.236, 9.097, 22.976], [4.964, 9.168, 27.086], [8.468, 6.726, 27.139], [6.648, 2.222, 21.524], [8.373, 6.24, 15.376], [2.972, 7.257, 17.284], [8.62, 7.793, 23.039], [8.469, 5.294, 25.612], [8.281, 0.967, 21.646], [8.434, -0.191, 23.451], [3.346, 7.6, 21.285], [6.701, 8.866, 23.01], [1.222, 2.561, 22.806], [3.234, 8.883, 23.003], [4.966, 6.728, 27.138], [4.969, 3.923, 27.084], [3.208, 3.638, 22.999], [1.669, 0.98, 21.605], [1.464, 9.169, 27.083], [4.967, 5.297, 25.612], [8.31, 6.253, 21.719], [8.418, 5.056, 23.476], [8.473, 1.482, 27.153], [4.97, 0.05, 25.624], [1.471, 3.924, 27.08], [4.993, 6.281, 21.749], [6.723, 9.136, 25.134], [3.22, 6.416, 25.314], [6.723, 2.632, 26.719], [3.222, 1.164, 25.33], [2.033, 9.22, 19.336], [6.719, 6.41, 25.322], [1.388, 7.813, 22.96], [3.216, 9.14, 25.128], [10.221, 3.889, 25.129], [3.222, 2.636, 26.714], [6.722, 1.161, 25.337], [4.969, 1.076, 21.817], [10.228, 0.122, 21.591], [10.22, 1.164, 25.332], [8.47, 0.047, 25.625], [1.484, 5.037, 23.487], [10.25, 7.938, 20.945], [4.92, 7.731, 23.257], [3.218, 7.88, 26.708], [6.681, -0.29, 21.525], [6.704, 3.618, 23.001], [1.468, 5.299, 25.606], [8.474, 3.922, 27.087], [10.213, 9.139, 25.132], [10.222, 3.883, 23.076], [1.56, 6.259, 21.612], [1.469, 6.728, 27.134], [1.111, 1.756, 19.742], [9.606, 0.011, 12.607], [3.832, 0.422, 17.168], [1.348, 5.004, 16.469], [4.994, 5.012, 23.44], [10.489, 7.953, 18.061], [3.311, 5.937, 14.768], [6.672, 7.483, 21.509], [10.142, 1.538, 17.31], [4.062, 4.14, 17.779], [8.436, 6.603, 19.582], [6.511, 0.172, 17.508], [2.964, 7.77, 19.176], [10.2, 3.916, 18.608], [10.201, 5.249, 21.558], [1.711, 6.431, 19.651], [3.294, 2.255, 21.502], [5.964, 5.99, 16.988], [5.026, -0.002, 18.259], [5.398, 5.063, 18.279], [6.717, 4.988, 21.534], [10.21, 2.264, 18.799], [4.798, 6.172, 19.605], [6.63, 4.028, 18.821], [4.95, 1.037, 19.659], [10.293, 2.609, 12.354], [6.291, 8.003, 15.11], [2.151, 6.375, 15.904], [7.848, 7.792, 15.68], [9.421, 8.044, 19.339], [6.432, 2.824, 13.459], [8.882, 8.952, 14.695], [7.967, 8.178, 17.339], [8.656, 9.542, 19.467]]}, "run_times": ["melt and quench of 2 cells with the learned potential PET-MAD, 64 runs (178 atoms): 2,289 to 5,426 s each on 4 vCPUs (AMD EPYC, Intel Xeon).", "r²SCAN relaxation, 127 runs (178 atoms): 216 to 880 s each on 16 vCPUs (AMD EPYC, Intel Xeon).", "HSE06 single point, 4 runs (178 atoms): 954 to 1,669 s each on 16 vCPUs (AMD EPYC, Intel Xeon)."]}